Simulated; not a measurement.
{"formula": "Hf3AlO", "space_group": "Cmcm", "property": "electric field gradients and quadrupole couplings", "method": {"name": "r²SCAN", "program": "dft", "known_error": "In our tests on 74 crystals, 83 quadrupole couplings of various elements lay typically 10% from the measured ones, and within 25% four times in five, though small ones can be far off."}, "notes": ["The gradients are for atoms at rest. Vzz is the tensor's principal value of largest size. A coupling is the size of eQVzz/h, for the isotope's tabulated quadrupole moment Q (Stone, IAEA, INDC(NDS)-0833, 2021). A site's number counts its element's sites in the structure's order.", "Spin–orbit coupling is left out, which can move the gradients at and beside Hf. In our tests it moved some heavy elements' by next to nothing, and Bi's in Bi₂Se₃ by over half."], "caution": "Some of these results are doubtful; see the notes after them.", "structure": {"cell": {"a": 3.293, "b": 11.377, "c": 8.796}, "sites": [["Hf", "4c", 0, 0.0432, 0.25], ["Hf", "8f", 0, 0.3631, 0.0461], ["Al", "4c", 0, 0.7417, 0.25], ["O", "4a", 0, 0, 0]], "relaxed_in": "r²SCAN", "starting_structure": "a calculated one from the Alexandria database"}, "values": {"sites": {"Hf1": {"Vzz_1e21_V_per_m2": -24.7, "asymmetry": 0.12, "isotope": "177Hf", "quadrupole_coupling_size_MHz": 2016, "highest_NQR_line_MHz": 431}, "Hf2": {"Vzz_1e21_V_per_m2": 9.45, "asymmetry": 0.72, "isotope": "177Hf", "quadrupole_coupling_size_MHz": 770, "highest_NQR_line_MHz": 156}, "Al": {"Vzz_1e21_V_per_m2": 2.38, "asymmetry": 0.67, "Vzz_axis": "along a", "isotope": "27Al", "quadrupole_coupling_size_MHz": 8.44, "highest_NQR_line_MHz": 2.36}, "O": {"Vzz_1e21_V_per_m2": 1.74, "asymmetry": 0.94, "isotope": "17O", "quadrupole_coupling_size_MHz": 1.07, "highest_NQR_line_MHz": 0.287}}}, "ground_state": {"method": "r²SCAN", "program": "dft", "energy_above_hull_meV_per_atom": 54, "magnetic_order": "none"}, "notes_on_the_results": {"notes": ["By Löwdin's projections, Al's p orbital along the axis of Vzz holds 0.73 electrons, and the two across it 0.91 each on average. These counts move charge from anions to cations, so they compare only between sites with like neighbours, and to about 0.03 electron. In our tests an imbalance of under 0.2 electron followed the gradient poorly.", "At Hf1, Hf2 and O, a coarser mesh of k-points may change the gradient by up to a quarter, or by 0.04 × 10²¹ V/m² where it is small.", "Where the asymmetry is near 1, Vzz's sign and axis say little."]}, "run_times": {"this_property": ["r²SCAN single point with electric field gradients, 2 runs (10 atoms): 17 s (1,176 k-points) and 34 s (2,430 k-points) on 16 vCPUs (AMD EPYC).", "r²SCAN single point (10 atoms, 600 k-points): 42 s on 4 vCPUs (AMD EPYC).", "Together these used 16 vCPU-minutes."]}}